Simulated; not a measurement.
{"formula": "CuAuIn2Te4", "space_group": "I-4", "property": "band gap under pressure", "method": {"name": "r²SCAN+rVV10, from cells of slightly less and more volume with the shape and atoms relaxed, at 0 K", "program": "dft", "known_error": "In our tests of r²SCAN on nine mostly stiff crystals without moments, the gap's dE/d ln V was on average 1.0 eV from the measured one and its dE/dP 7 meV per GPa, though a soft crystal's error per GPa can be many times that."}, "notes": ["The remaining notes are on the crystal's structure and ground state.", "r²SCAN+rVV10 puts Cu's and Ag's filled d levels too high, so such a compound's gap is typically 0.6 to 1.1 eV too narrow, and can close."], "caution": "Some of these results are doubtful; see the notes after them.", "values": {"gap_slope_with_pressure_meV_per_GPa": 61.6, "gap_slope_with_log_volume_eV": -3.2, "least_direct_gap_slope_with_log_volume_eV": -3.2, "hydrostatic_bulk_modulus_GPa": 52.0}, "structure": {"cell": {"a": 6.293, "c": 12.62}, "sites": [["Cu", "2a", 0, 0, 0], ["Au", "2c", 0, 0.5, 0.25], ["In", "2b", 0, 0, 0.5], ["In", "2d", 0, 0.5, 0.75], ["Te", "8g", 0.2267, 0.2386, 0.1202]], "relaxed_in": "r²SCAN+rVV10", "starting_structure": "a calculated one from the Open Quantum Materials Database"}, "ground_state": {"method": "r²SCAN+rVV10", "program": "dft", "energy_above_hull_meV_per_atom": 25, "band_gap_eV": 0.09, "band_gap_with_spin_orbit_eV": 0.0, "magnetic_order": "none"}, "notes_on_the_results": {"notes": ["With 1% less and more volume (steps of 0.01 in ln V), and the shape and atoms relaxed, the pressure changes by +0.53 and −0.51 GPa, which is a bulk modulus of 52.0 GPa. Each 1% of volume changes a by 0.34% and c by 0.33%.", "The r²SCAN+rVV10 gap changes by +32 meV when squeezed and by −32 meV when stretched, so dE/d ln V is −3.20 eV and dE/dP is 61.6 meV per GPa.", "The gap stays direct, so the least direct gap has nearly the same slope.", "Spin–orbit coupling closes the gap in r²SCAN+rVV10, so these values, which leave it out, may be far off."]}, "run_times": {"this_property": ["r²SCAN+rVV10 relaxation in a fixed cell, 5 runs (8 atoms, 432 k-points): from 16 s (1 step) to 34 s (3 steps) on 16 vCPUs (AMD EPYC), summing to 2.0 min.", "r²SCAN+rVV10 single point with band energies, 3 runs (8 atoms): from 16 s (5×5×5 k-mesh, bands at 80 k-points) to 25 s (200 k-points, bands at 143 k-points) on 16 vCPUs (AMD EPYC), summing to 61 s.", "Together these used 49 vCPU-minutes."]}}